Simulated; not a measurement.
{"formula": "Y3AsP2", "space_group": "I4/mmm", "property": "optical response and colour of a metal", "method": {"name": "r²SCAN", "program": "dft", "known_error": "In our tests on 21 metals, its reflectance near 633 nm missed the measured one by 4 percentage points in the median, but by 19 to 28 in copper, TiN and AuAl₂, and in an earlier test by 38 in VN."}, "notes": ["The spectrum is that of independent particles, without local fields or spin–orbit coupling. The free electrons' damping isn't calculated, but taken as 0.1 eV. The transitions between bands are smeared by 0.1 eV, and their lifetimes, which would smooth peaks and dips, are left out.", "A reflectance is a flat surface's at normal incidence, and the colour is that of its mirror reflection in daylight. They and ε are means over polarisations. The film is free-standing and has that mean ε, and the sunlight is AM1.5G. The sphere is far smaller than the wavelength, and a value for a range is a mean over photon energy.", "The lowest plasmon is taken as the first energy at which ε₁ rises through zero with an ε₂ under 2, or under 5 if that zero is sharp. The strongest peak of energy loss can lie far higher. Over 8 eV ε₁ often grazes zero, so the plasmon can be many eV wide, and another zero could have counted. Its energy hasn't been tested against measurement."], "values": {"unscreened_plasma_energy_of_free_electrons_eV": 1.69, "polarisation_of_plasmon_and_onset": "none, as they are those of the mean ε", "lowest_plasmon_eV": 10.94, "interband_onset_eV": null, "reflectance_percent": {"450 nm": 34, "550 nm": 35, "633 nm": 37, "650 nm": 37}, "permittivity_at_633_nm": {"ε1": 8.0, "ε2": 10}, "interband_ε2": {"0.5 eV": 0.77, "0.75 eV": 0.65, "1 eV": 6.7, "1.25 eV": 10, "1.5 eV": 11, "2 eV": 10, "3 eV": 9.0, "5 eV": 8.8}, "colour_CIELAB": {"L*": 66, "a*": 2, "b*": 1, "C*": 2}, "sunlight_absorbed_by_an_opaque_piece_percent": 63, "daylight_through_a_10_nm_film_percent": 41, "width_of_hyperbolic_range_eV": 0.0, "absorption_of_a_small_sphere_in_water_um2_per_um3": {"400 to 700 nm": 12, "700 to 1350 nm": 3.9}, "mean_interband_ε2_from_800_to_2500_nm": 6.0}, "structure": {"cell": {"a": 4.053, "c": 17.188}, "sites": [["Y", "2a", 0, 0, 0], ["Y", "4e", 0, 0, 0.3311], ["As", "2b", 0, 0, 0.5], ["P", "4e", 0, 0, 0.1667]], "relaxed_in": "r²SCAN", "starting_structure": "a calculated one from the Alexandria database"}, "ground_state": {"method": "r²SCAN", "program": "dft", "energy_above_hull_meV_per_atom": 6, "magnetic_order": "none"}, "notes_on_the_results": {"notes": ["The mean ε₁ first rises through zero at 0.46 eV, but with an ε₂ of 3.9 that is too damped to count as a plasmon. With such a loss a zero counts only if its width is under a fifth of its energy, and this one's width is 0.11 eV, which depends on the assumed damping. The lowest zero that is sharp, or has little loss, is the plasmon at 10.94 eV.", "Up to 8 eV, the mean ε₂ of the transitions between bands has a local peak of 12 at 1.6 eV. It is already over 1 at 0.3 eV, the lowest energy that is looked at, so no onset is given. But it falls under 1 higher up. Counting only energies below 5 eV, it stays there longest from 0.47 eV, and that stretch ends at 0.79 eV. A clear window, in which it stays under 1 just above the plasmon, is looked for only where the plasmon lies under 5 eV.", "The absorption of a small sphere of it in water has no strong, clear peak between 0.5 and 5 eV, but rises to 42 μm² per μm³ by 5 eV. The sphere's plasmon needs ε₁ near −3.5 and a small ε₂."]}, "run_times": {"this_property": ["r²SCAN single point with independent-particle optics (6 atoms, 512 k-points, 85 bands, k·p interpolation between the k-points): 26 s on 4 vCPUs (AMD EPYC)."]}}